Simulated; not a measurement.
{"formula": "MgIr2Ga2", "space_group": "P4/mbm", "property": "relaxed structure and formation energy", "method": {"name": "r²SCAN", "program": "our DFT code", "known_error": "On alloys and other crystals with few anions or none in our tests, it missed measured formation enthalpies by 0.05 eV per atom and volumes by 1.5% on average. Its competing phases and elements may have used any of our builds. Put on one zero, their energies agreed within 0.13 meV per atom in nine of ten, but about one magnetic run in fifty ended in another state."}, "notes": ["A learned potential took the relaxation's first steps, and DFT finished it. No distortion of lower symmetry was looked for, except any that an order of spins or orbitals brings, so the crystal may be unstable against one.", "The values with spin–orbit coupling rest on a further run, with no atom moved. All the others leave it out. In our tests on six compounds, our DFT code and VASP differed by 0.01 eV per atom on average in the coupling's effect on the formation energy.", "The hull is built from a list of measured and predicted phases of these elements, in the same method. Most of those were relaxed by a learned potential and then loosely by DFT, which in a few left the potential's cell as it was.", "In our tests the cohesive energies of 22 transition metals missed by 0.4 eV per atom on average, and a compound carries its elements' errors in proportion.", "The states at the Fermi level are averaged over about 0.1 eV.", "The formation energy is relative to hcp Mg, fcc Ir and α-Ga.", "Our list of phases has no other structure of this formula, so none was compared."], "caution": "Some of these results are doubtful; see the notes after them.", "structure": {"cell": {"a": 7.237, "c": 2.877}, "sites": [["Mg", "2a", 0, 0, 0], ["Ir", "4h", 0.1628, 0.6628, 0.5], ["Ga", "4g", 0.3655, 0.8655, 0]], "relaxed_in": "r²SCAN", "before_relaxation": {"source": "a calculated one from the Open Quantum Materials Database", "space_group": "P4/mbm", "cell": {"a": 7.305, "c": 2.897}, "sites": [["Mg", "2a", 0, 0, 0], ["Ir", "4h", 0.1626, 0.6626, 0.5], ["Ga", "4g", 0.3651, 0.8651, 0]]}}, "values": {"formation_energy_eV_per_atom": -0.52, "energy_above_hull_meV_per_atom": 16, "cohesive_energy_eV_per_atom": 4.85, "band_gap_eV": 0.0, "states_at_fermi_level_per_eV_per_atom": 0.24, "unenhanced_sommerfeld_coefficient_mJ_per_K2_per_mol_of_atoms": 0.56, "density_g_per_cm3": 12.08, "volume_Å3_per_atom": 15.07, "magnetic_order": "none", "formation_energy_with_spin_orbit_eV_per_atom": -0.492, "band_gap_with_spin_orbit_eV": 0.0, "states_at_fermi_level_with_spin_orbit_per_eV_per_atom": 0.25, "dimensions_of_bonding": 3, "is_polar": false, "nearest_neighbours_Å": {"Ir–Ga": 2.52, "Mg–Ga": 2.82}, "neighbours": {"Mg": "4 Ga at 2.82 Å, 2 Mg at 2.88 Å and 8 Ir at 3.07 Å", "Ir": "6 Ga (2 at 2.52 and 4 at 2.60 Å), 2 Ir at 2.88 Å and 4 Mg at 3.07 Å", "Ga": "6 Ir (2 at 2.52 and 4 at 2.60 Å), 3 Ga (1 at 2.75 and 2 at 2.88 Å) and 2 Mg at 2.82 Å"}, "lowest_mixture_of_other_formulas": [{"formula": "MgIr4Ga3", "space_group": "R-3m", "share_of_atoms": 0.6, "formation_energy_eV_per_atom": -0.534, "structure_is_by_analogy": true}, {"formula": "MgIrGa2", "space_group": "P2_1/c", "share_of_atoms": 0.2, "formation_energy_eV_per_atom": -0.549, "structure_is_by_analogy": true}, {"formula": "Mg3Ir2Ga3", "space_group": "P3m1", "share_of_atoms": 0.2, "formation_energy_eV_per_atom": -0.528, "structure_is_from": "our own calculations"}], "energy_above_that_mixture_meV_per_atom": 16}, "notes_on_the_results": {"notes": ["In a separate calculation of its elastic constants at 0 K, a strain lowered the structure's energy, so it came out mechanically unstable. These values are for it undistorted.", "The relaxed crystal is itself among the listed phases, one from OQMD.", "No lower state came from starting with parallel spins."]}, "run_times": {"relaxation_and_ground_state": ["The learned potential PET-MAD, first guess at the structure, which DFT may not use (10 atoms): 14 s on 4 vCPUs (AMD EPYC).", "Our DFT code, r²SCAN single point, 5 runs (10 atoms): from 6 s (216 k-points, light settings) to 13 s (216 k-points, spin-polarised, light settings) on 4 vCPUs (AMD EPYC), summing to 52 s.", "Our DFT code, r²SCAN relaxation (10 atoms, 252 k-points, 5 steps): 17 s on 4 vCPUs (AMD EPYC).", "Our DFT code, r²SCAN single point with band energies (10 atoms, 288 k-points, bands at 168 k-points): 10 s on 16 vCPUs (AMD EPYC).", "Our DFT code, r²SCAN single point with density of states (10 atoms, 162 k-points, 1,296-point k-mesh for the density of states): 18 s on 4 vCPUs (AMD EPYC).", "Our DFT code, r²SCAN+SOC single point with density of states (10 atoms, 162 k-points, 1,296-point k-mesh for the density of states): 26 s on 16 vCPUs (AMD EPYC).", "Together these used 16 vCPU-minutes."]}}